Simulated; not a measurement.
{"formula": "Rh5Be7", "space_group": "Immm", "property": "electric field gradients and quadrupole couplings", "method": {"name": "r²SCAN", "program": "dft", "known_error": "In our tests on 74 crystals, 83 quadrupole couplings of various elements lay typically 10% from the measured ones, and within 25% four times in five, though small ones can be far off."}, "notes": ["The gradients are for atoms at rest. Vzz is the tensor's principal value of largest size. A coupling is the size of eQVzz/h, for the isotope's tabulated quadrupole moment Q (Stone, IAEA, INDC(NDS)-0833, 2021). A site's number counts its element's sites in the structure's order."], "caution": "Some of these results are doubtful; see the notes after them.", "values": {"sites": {"Rh1": {"Vzz_1e21_V_per_m2": 9.38, "asymmetry": 0.12}, "Rh2": {"Vzz_1e21_V_per_m2": -2.14, "asymmetry": 0.42}, "Rh3": {"Vzz_1e21_V_per_m2": 1.59, "asymmetry": 0.8}, "Be1": {"Vzz_1e21_V_per_m2": 0.32, "asymmetry": 0.74, "Vzz_axis": "along b", "isotope": "9Be", "quadrupole_coupling_size_MHz": 0.41, "highest_NQR_line_MHz": 0.223}, "Be2": {"Vzz_1e21_V_per_m2": 0.2, "asymmetry": 0.08, "Vzz_axis": "along a", "isotope": "9Be", "quadrupole_coupling_size_MHz": 0.258, "highest_NQR_line_MHz": 0.129}, "Be3": {"Vzz_1e21_V_per_m2": 0.17, "asymmetry": 0.01, "Vzz_axis": "along its bonds to Be and Rh", "isotope": "9Be", "quadrupole_coupling_size_MHz": 0.223, "highest_NQR_line_MHz": 0.111}}}, "structure": {"cell": {"a": 3.832, "b": 5.599, "c": 11.43}, "sites": [["Rh", "2a", 0, 0, 0], ["Rh", "4i", 0, 0, 0.3571], ["Rh", "4j", 0.5, 0, 0.1726], ["Be", "2d", 0.5, 0, 0.5], ["Be", "4h", 0, 0.2802, 0.5], ["Be", "8l", 0, 0.2382, 0.1723]], "relaxed_in": "r²SCAN", "starting_structure": "a guess, made by putting other elements into another crystal's structure, and relaxing or resizing it with learned potentials"}, "ground_state": {"method": "r²SCAN", "program": "dft", "energy_above_hull_meV_per_atom": 1, "magnetic_order": "none"}, "notes_on_the_results": {"notes": ["At Rh1, Rh2 and Rh3, a coarser mesh of k-points may change the gradient by up to a quarter, or by 0.04 × 10²¹ V/m² where it is small.", "Where the asymmetry is near 1, Vzz's sign and axis say little."]}, "run_times": {"this_property": ["r²SCAN single point with electric field gradients (12 atoms, 1,536 k-points): 19 s on 16 vCPUs (Intel Xeon).", "r²SCAN single point with electric field gradients (12 atoms, 648 k-points): 30 s on 4 vCPUs (Intel Xeon).", "Together these used 7.1 vCPU-minutes."]}}